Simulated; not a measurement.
{"formula": "BaPdZrSe3", "space_group": "P2_1/m", "property": "electric field gradients and quadrupole couplings", "method": {"name": "r²SCAN+rVV10", "program": "dft", "known_error": "In our tests on 74 crystals, 83 quadrupole couplings of various elements lay typically 10% from the measured ones, and within 25% four times in five, though small ones can be far off."}, "notes": ["The gradients are for atoms at rest. Vzz is the tensor's principal value of largest size. A coupling is the size of eQVzz/h, for the isotope's tabulated quadrupole moment Q (Stone, IAEA, INDC(NDS)-0833, 2021). A site's number counts its element's sites in the structure's order."], "caution": "Some of these results are doubtful; see the notes after them.", "structure": {"cell": {"a": 7.977, "b": 3.989, "c": 9.768, "beta": 109.72}, "sites": [["Ba", "2e", 0.2513, 0.25, 0.2874], ["Pd", "2e", 0.0807, 0.25, 0.6142], ["Zr", "2e", 0.7071, 0.25, 0.1746], ["Se", "2e", 0.0844, 0.25, 0.8707], ["Se", "2e", 0.551, 0.25, 0.8708], ["Se", "2e", 0.728, 0.25, 0.4467]], "relaxed_in": "r²SCAN+rVV10", "starting_structure": "a calculated one from the Alexandria database"}, "values": {"sites": {"Ba": {"Vzz_1e21_V_per_m2": -5.83, "asymmetry": 0.21, "Vzz_axis": "at 53° to its shortest bond (to Se)", "isotope": "137Ba", "quadrupole_coupling_size_MHz": 33.3, "highest_NQR_line_MHz": 16.8}, "Pd": {"Vzz_1e21_V_per_m2": null}, "Zr": {"Vzz_1e21_V_per_m2": -5.08, "asymmetry": 0.61, "isotope": "91Zr", "quadrupole_coupling_size_MHz": 21.6, "highest_NQR_line_MHz": 6.11}, "Se1": {"Vzz_1e21_V_per_m2": 11.5, "asymmetry": 0.47}, "Se2": {"Vzz_1e21_V_per_m2": -3.82, "asymmetry": 0.76}, "Se3": {"Vzz_1e21_V_per_m2": 13.1, "asymmetry": 0.51}}}, "ground_state": {"method": "r²SCAN+rVV10", "program": "dft", "energy_above_hull_meV_per_atom": 22, "magnetic_order": "none"}, "notes_on_the_results": {"notes": ["In 10²¹ V/m², Vzz comes out as −1.97 (asymmetry 0.50) at Pd. That isn't given as a value, since it's what is left of large parts that cancel, on which our codes have disagreed.", "At Zr, Se1, Se2 and Se3, a coarser mesh of k-points may change the gradient by up to a quarter, or by 0.04 × 10²¹ V/m² where it is small.", "The remaining notes are on the crystal's structure and ground state.", "The ground state's bands, in r²SCAN+rVV10, touch or overlap only slightly, and that functional can close a real gap."]}, "run_times": {"this_property": ["r²SCAN+rVV10 single point with electric field gradients, 2 runs (12 atoms): 18 s (320 k-points) and 41 s (672 k-points) on 16 vCPUs (AMD EPYC)."]}}